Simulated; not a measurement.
{"formula": "Sr6Se5S", "space_group": "C2/m", "property": "band gap", "method": {"name": "HSE06, without phonons or spin–orbit coupling, but for the values that name the coupling", "program": "dft", "known_error": "In our tests on 150 semiconductors to which it gave 1 to 4 eV, HSE06 missed the measured gap by 0.3 eV on average, and was up to about 1 eV too narrow in ionic ones."}, "notes": ["HSE06's band edges were sought on its k-mesh, at points where the ground state's bands lie at or near their edges, and where its own levels pointed to a narrower gap. So a place that symmetry doesn't fix is usually taken from those bands, and is only rough.", "The change that spin–orbit coupling makes to the gap is from HSE06 made self-consistent with it.", "In our tests on 16 gaps under 4 eV, HSE06 with the coupling was 0.2 eV narrower than measured on average, and it can be 1 eV narrower in an ionic crystal.", "Coordinates of k are in the reciprocal axes of the conventional cell."], "structure": {"cell": {"a": 7.6, "b": 13.162, "c": 7.598, "beta": 109.48}, "sites": [["Sr", "4i", 0.2546, 0, 0.7468], ["Sr", "8j", 0.2464, 0.3361, 0.7473], ["Se", "2a", 0, 0, 0], ["Se", "4g", 0, 0.3324, 0], ["Se", "4h", 0, 0.1666, 0.5], ["S", "2d", 0, 0.5, 0.5]], "relaxed_in": "r²SCAN+rVV10", "starting_structure": "a calculated one from the Alexandria database"}, "values": {"band_gap_eV": 3.1, "gap_type": "indirect", "valence_top_at": "Γ", "conduction_bottom_at": "zone-boundary point k = (0.5, 0.5, −0.5)", "least_direct_gap_eV": 3.6, "least_direct_gap_at": "near k = (0, 0.89, 0)", "band_gap_with_spin_orbit_eV": 2.97, "least_direct_gap_with_spin_orbit_eV": 3.55}, "ground_state": {"method": "r²SCAN+rVV10", "program": "dft", "energy_above_hull_meV_per_atom": 4, "band_gap_eV": 2.62, "magnetic_order": "none"}, "run_times": {"this_property": ["HSE06 single point with band energies, 3 runs (12 atoms): from 24 s (18 k-points, bands at 3 k-points) to 29 s (3×3×3 k-mesh, bands at 1 k-point) on 16 vCPUs (AMD EPYC), summing to 79 s.", "r²SCAN+SOC single point with band energies (12 atoms, 3×3×3 k-mesh, with a search for the band edges over many further k-points): 12 s on 16 vCPUs (AMD EPYC).", "HSE06+SOC single point with band energies (12 atoms, 18 k-points, bands at 2 k-points): 1.8 min on 32 vCPUs (AMD EPYC).", "r²SCAN single point, 2 runs (12 atoms): 12 s (3×3×3 k-mesh) and 25 s (5×5×5 k-mesh) on 4 vCPUs (AMD EPYC).", "r²SCAN single point with band energies (12 atoms, 3×3×3 k-mesh, bands at 77 k-points): 13 s on 16 vCPUs (AMD EPYC).", "r²SCAN single point with band energies, 2 runs (12 atoms, 3×3×3 k-mesh): 18 s (bands at 17 k-points) and 20 s (bands at 27 k-points) on 4 vCPUs (AMD EPYC).", "Together these used 90 vCPU-minutes."]}}